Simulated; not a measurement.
{"formula": "BaY2Pt9", "space_group": "R-3m", "property": "relaxed structure and formation energy", "method": {"name": "r²SCAN", "program": "our DFT code", "known_error": "On alloys and other crystals with few anions or none in our tests, it missed measured formation enthalpies by 0.05 eV per atom and volumes by 1.5% on average. Its competing phases and elements may have used any of our builds. Put on one zero, their energies agreed within 0.13 meV per atom in nine of ten, but about one magnetic run in fifty ended in another state."}, "notes": ["A learned potential took the relaxation's first steps, and DFT finished it. No distortion of lower symmetry was looked for, except any that an order of spins or orbitals brings, so the crystal may be unstable against one.", "The values with spin–orbit coupling rest on a further run, with no atom moved. All the others leave it out. In our tests on six compounds, our DFT code and VASP differed by 0.01 eV per atom on average in the coupling's effect on the formation energy.", "The hull is built from a list of measured and predicted phases of these elements, in the same method. Most of those were relaxed by a learned potential and then loosely by DFT, which in a few left the potential's cell as it was.", "In our tests the cohesive energies of 22 transition metals missed by 0.4 eV per atom on average, and a compound carries its elements' errors in proportion.", "The states at the Fermi level are averaged over about 0.1 eV.", "A label such as Pt1 counts that element's sites, in the structure's order.", "The formation energy is relative to bcc Ba, hcp Y (ferromagnetic in r²SCAN, unlike the real metal; the moments lower that metal by about 40 meV per Y atom) and fcc Pt.", "Our list of phases has no other structure of this formula, so none was compared."], "structure": {"cell": {"a": 5.475, "c": 26.256}, "sites": [["Ba", "3a", 0, 0, 0], ["Y", "6c", 0, 0, 0.1407], ["Pt", "3b", 0, 0, 0.5], ["Pt", "6c", 0, 0, 0.3321], ["Pt", "18h", 0.1641, 0.8359, 0.2469]], "relaxed_in": "r²SCAN", "before_relaxation": {"source": "a calculated one from the Alexandria database", "space_group": "R-3m", "cell": {"a": 5.525, "c": 26.411}, "sites": [["Ba", "3a", 0, 0, 0], ["Y", "6c", 0, 0, 0.1408], ["Pt", "3b", 0, 0, 0.5], ["Pt", "6c", 0, 0, 0.332], ["Pt", "18h", 0.1642, 0.8358, 0.2469]]}}, "values": {"formation_energy_eV_per_atom": -0.906, "energy_above_hull_meV_per_atom": 37, "cohesive_energy_eV_per_atom": 6.02, "band_gap_eV": 0.0, "states_at_fermi_level_per_eV_per_atom": 0.69, "unenhanced_sommerfeld_coefficient_mJ_per_K2_per_mol_of_atoms": 1.63, "density_g_per_cm3": 15.13, "volume_Å3_per_atom": 18.93, "magnetic_order": "none", "formation_energy_with_spin_orbit_eV_per_atom": -0.878, "band_gap_with_spin_orbit_eV": 0.0, "states_at_fermi_level_with_spin_orbit_per_eV_per_atom": 0.68, "dimensions_of_bonding": 3, "is_polar": false, "nearest_neighbours_Å": {"Pt–Pt": 2.65, "Y–Pt": 3.09, "Ba–Pt": 3.16}, "neighbours": {"Ba": "18 Pt (6 at 3.16 and 12 at 3.56 Å) and 2 Y at 3.69 Å", "Y": "12 Pt (6 at 3.09, 3 at 3.20 and 3 at 3.23 Å), 3 Y at 3.44 Å and 1 Ba at 3.69 Å", "Pt1": "6 Pt at 2.65 Å and 6 Y at 3.23 Å [icosahedron]", "Pt2": "9 Pt (3 at 2.72, 3 at 2.81 and 3 at 3.16 Å) and 3 Ba at 3.16 Å", "Pt3": "7 Pt at 2.65 to 2.81 Å, 3 Y (2 at 3.09 and 1 at 3.20 Å) and 2 Ba at 3.56 Å [icosahedron]"}, "lowest_mixture_of_other_formulas": [{"formula": "YPt3", "space_group": "Pm-3m", "share_of_atoms": 0.667, "formation_energy_eV_per_atom": -1.057, "structure_is_from": "the Materials Project"}, {"formula": "BaPt2", "space_group": "Fd-3m", "share_of_atoms": 0.167, "formation_energy_eV_per_atom": -0.863, "structure_is_from": "the Materials Project"}, {"formula": "BaPt5", "space_group": "P6/mmm", "share_of_atoms": 0.167, "formation_energy_eV_per_atom": -0.566, "structure_is_from": "the Materials Project"}], "energy_above_that_mixture_meV_per_atom": 37}, "notes_on_the_results": {"notes": ["No lower state came from starting with parallel spins."]}, "run_times": {"relaxation_and_ground_state": ["The learned potential PET-MAD, first guess at the structure, which DFT may not use (12 atoms): 12 s on 4 vCPUs (AMD EPYC).", "Our DFT code, r²SCAN single point, 5 runs (12 atoms): from 15 s (196 k-points, light settings) to 46 s (500 k-points) on 4 vCPUs (Intel Xeon), summing to 2.4 min.", "Our DFT code, r²SCAN relaxation, 2 runs (12 atoms): 6 s (196 k-points, 5 steps) and 44 s (500 k-points, 4 steps) on 16 vCPUs.", "Our DFT code, r²SCAN single point with band energies (12 atoms, 196 k-points, bands at 98 k-points): 11 s on 16 vCPUs (AMD EPYC).", "Our DFT code, r²SCAN single point with density of states (12 atoms, 108 k-points, 864-point k-mesh for the density of states): 13 s on 16 vCPUs (Intel Xeon).", "Our DFT code, r²SCAN+SOC single point with density of states (12 atoms, 108 k-points, 864-point k-mesh for the density of states): 20 s on 16 vCPUs (AMD EPYC).", "Together these used 35 vCPU-minutes."]}}